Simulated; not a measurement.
{"subject": "A step of wet etching: the Si–H bond of Si(SiH₃)₃–H, attacked in water by HO₂⁻, as an oxidant, with 2 further water molecules", "context": "The cluster is a free molecule that stands for one site of silicon, with no lattice to hold it. The etchant is met in the SC-1 clean. Clusters and etchants are crossed systematically, so this needn't be a workable etch, and one step's rate isn't a film's etch rate.", "cluster_smiles": "[SiH3][Si:1]([SiH3])([SiH3])[H:2]", "etchant_smiles": "[O-:3][OH:4]", "numbered_atoms": "1 is the centre, 2 leaves it, and 3 or an atom like it attacks, and parts from 4. Protons on N, O, S and halogens are free to move, so the names are of the starting forms.", "total_charge": -1, "method": {"search": "A learned potential (OrbMol-v2), with a correction for the solvent that we fitted to DFT, searched at random for the complexes, intermediates and saddles, with protons passing directly or by way of the other molecules. It kept only paths on which the named etchant breaks the named bond, though a water may bind the centre too, and which leave the cluster's other bonds whole. So an attack by another of the molecules, on another bond or on a capping group may be faster. Most of that search ran on a quicker network that we taught to copy the potential, which then refined the lowest. All structures are closed shells, so no path by way of radicals, or of the solid's own electrons and holes, was searched.", "structures_and_vibrations": "B3LYP-D4 in PySCF, in a C-PCM continuum of water with SMD's radii (but at least 2 Å for metals), then converged the lowest candidates, followed each saddle downhill to both its ends by relaxations in short steps, and gave the vibrations, by differences of its forces. Its basis is def2-SVP on H to F, and def2-TZVP on heavier atoms without the main groups' f functions, with diffuse functions on N, chalcogens and halogens. Every structure, vibration and energy here is from DFT or beyond. ", "energies": "Final energies are single points by PySCF, in the def2-TZVPD basis with density fitting, in SMD's continuum of water at 25 °C, with SMD18's radii for Br and I and at least 2 Å for each metal. Elements past Kr have def2's scalar-relativistic core potentials, and there is no other relativity, no spin–orbit coupling and no counterpoise correction. The second continuum is C-PCM, with 1.2 times the van der Waals radii (1.32 Å for H, and at least 2.4 Å for metals) and no surface tensions. The values in a vacuum are on the same structures. There most ions with two or more negative charges don't bind their last electrons, which only the basis holds in. CCSD(T) is a composite estimate of its basis limit in a vacuum, with ωB97M-V's solvation energy added: Hartree–Fock in quadruple zeta, MP2's correlation extrapolated from triple and quadruple zeta (both by PySCF), and Psi4's DLPNO-CCSD(T) less its local MP2 in triple zeta, with its normal cut-offs, but for a tight one on pairs and looser ones on triples. The bases are jun-cc-pV(n+d)Z for H, B to F and Al to Cl, cc-pwCVnZ for the d block, and aug-cc-pwCVnZ less its highest diffuse shell for the heavier p block, with core potentials from Cu on. The d block's outer cores and the heavier p block's d shells are correlated, and other cores are frozen. On 14 small reactions of ours, the local approximation was 0.014 eV (0.6% of their mean size) from canonical CCSD(T) on average, and at most 0.04 eV (3%), and bound every complex a little too weakly. ωB97M-V was repeated in def2-QZVPPD, as a check of the basis. Psi4 repeated ωB97M-V as a second code, with PCMSolver's IEF-PCM on the same spheres, in the median of five tilings. It began from PySCF's orbitals in a small basis, and took from PySCF SMD's surface tensions and any core potentials' integrals.", "charges_and_bond_orders": "Charges, Wiberg's bond orders (both in intrinsic atomic orbitals) and frontier levels are ωB97M-V's in SMD. Atoms are numbered by their lines in that point's own structure, and angles are in degrees.", "free_energies": "A free energy adds to each method's energy the zero-point and thermal terms of a rigid rotor and harmonic oscillator, with Grimme's free-rotor entropy for soft modes, at 1 mol/L. Each state is the lowest arrangement that was found for it, with no symmetry number or entropy of conformers, so values are for one bond. Changes of conformer and of hydrogen bonds, the moves of protons away from an intermediate's centre or within the reactants' and products' complexes, and a metal's uptake of water are all taken to be fast.", "barriers_and_rates": "The barrier is the largest rise in free energy along the path, from the separate reactants, their complex, or any intermediate that is reached before that rise's top. B3LYP-D4, with estimated thermal terms, judges which minima off the path are so reached. But where such a minimum seemed deep enough to raise the barrier, and its way in lay within about 30 kJ/mol of that top, ωB97M-V at 25 °C settles it for all methods. Every method's barrier is along the path that is lowest by ωB97M-V, which needn't be its own lowest. Rates are Eyring's, with no tunnelling or recrossing. The continuum is that of pure water at 25 °C at every temperature, which is a rough stand-in for a hot or concentrated bath, and its own entropy is counted in the energy. Bringing molecules together costs a gas's entropy here, so a barrier from the separate reactants probably grows too fast with temperature, by roughly 15 kJ/mol in 100 K, and these rates give no reliable activation energy."}, "known_errors": "These calculations missed their check against measurements, in every method. On 31 measured rates of molecules in water, ωB97M-V's barriers are 13 kJ/mol (17%) off on average, which is over a hundredfold in rate. It orders 49 of 53 clearly different pairs of molecules' rates rightly, but its differences are about as far off as the measured ones are large. Against 19 etch rates of Si, Ge and their compounds, each taken as one site's barrier, it's 27 kJ/mol (30%) off, and orders only 16 of 21 clear pairs rightly, so it doesn't predict selectivities. Its 22 activation energies are 30 kJ/mol (51%) too low on average. No molecule tested an oxidation, fluoride's attack on Si, or any bond of Si or Ge but Si–O, and nothing tested HfO₂, ZrO₂, a low-k film or any III–V compound but AlN. For Si–Si and Si–H bonds, ωB97M-V's barriers are 4 kJ/mol (5%) off on average against five etch rates of silicon, in baths with no oxidant. In our oxidations by peroxides, ωB97M-V is on average 14 kJ/mol (about 12% of the barrier) above CCSD(T) at 100 highest saddles whose O–O is over 1.7 Å, by up to 49, but on average level with it at 292 shorter ones. So a barrier with a long O–O is probably too high, and its choice between two mechanisms with unlike O–O lengths is unreliable. The products' complex is the lowest oxidised form that was found, which may lie further steps beyond the last saddle. In our own tests, three new searches in place of the one, with an earlier and less thorough way of following them up, moved 102 barriers by 4 kJ/mol (6%) on average, 13 of them by over 10, and by at most 26. Converging and vibrating the structures again in a triple-zeta basis on every atom moved 21 smaller cases' barriers by 1.2 kJ/mol (1.4%) on average, and by at most 4. The forces leave out the grid's response. Adding it, on a finer grid, moved 34 structures' free energies by 0.3 kJ/mol on average (0.4% of a typical barrier), and by at most 3.", "separate_reactants": {"about": "The zero of every level is the cluster alone at 1 mol/L, and the etchant together with its waters at 1 mol/L, each in the continuum.", "cluster": {"centre": "Si2", "centre's_charge": -0.0, "centre's_neighbours": [{"atoms": "Si2–H8", "group": "H, which leaves", "length_ang": 1.491, "bond_order": 0.96, "charge": -0.09}, {"atoms": "Si2–Si1", "group": "SiH₃", "length_ang": 2.346, "bond_order": 1.0, "charge": 0.41, "angle_from_the_leaving_atom": 109}, {"atoms": "Si2–Si3", "group": "SiH₃", "length_ang": 2.346, "bond_order": 1.0, "charge": 0.41, "angle_from_the_leaving_atom": 109}, {"atoms": "Si2–Si4", "group": "SiH₃", "length_ang": 2.346, "bond_order": 1.0, "charge": 0.41, "angle_from_the_leaving_atom": 109}], "highest_filled_eV": -9.767, "lowest_empty_eV": 1.078}, "etchant_with_its_waters": {"molecules": "HO₂⁻ + 2 H₂O", "highest_filled_eV": -8.698}}, "mechanism": "oxidation in several steps", "lowest_path_found": [{"point": "the reactants' complex", "molecules": "Si₄H₁₀ + HO₂⁻ + 2 H₂O", "free_energy_at_25_C_kJ_per_mol": {"ωB97M-V": 28.6, "PBE0-D3(BJ)": 34.9, "r²SCAN-D4": 29.6, "LC-ωPBE-D3(BJ)": 34.4, "CCSD(T)": 33.4, "ωB97M-V in C-PCM": 28.5}, "energy_without_thermal_terms_by_ωB97M-V_kJ_per_mol": -31.0, "centre": "Si2", "centre's_charge": 0.02, "centre's_neighbours": [{"atoms": "Si2–H5", "group": "H, which leaves", "length_ang": 1.498, "bond_order": 0.94, "charge": -0.12}, {"atoms": "Si2–Si1", "group": "SiH₃", "length_ang": 2.345, "bond_order": 1.0, "charge": 0.41, "angle_from_the_leaving_atom": 105}, {"atoms": "Si2–Si3", "group": "SiH₃", "length_ang": 2.339, "bond_order": 1.0, "charge": 0.43, "angle_from_the_leaving_atom": 109}, {"atoms": "Si2–Si4", "group": "SiH₃", "length_ang": 2.337, "bond_order": 1.0, "charge": 0.43, "angle_from_the_leaving_atom": 108}]}, {"point": "saddle 1", "what": "Between the two ends of its descents, Si2–O7 forms.", "unstable_mode_per_cm": "67i", "that_mode_mostly_changes": ["Si2–O7"], "free_energy_at_25_C_kJ_per_mol": {"ωB97M-V": 33.4, "PBE0-D3(BJ)": 40.7, "r²SCAN-D4": 34.9, "LC-ωPBE-D3(BJ)": 42.2, "CCSD(T)": 40.9, "ωB97M-V in C-PCM": 27.6}, "energy_without_thermal_terms_by_ωB97M-V_kJ_per_mol": -28.2, "centre": "Si2", "centre's_charge": 0.12, "centre's_neighbours": [{"atoms": "Si2–H5", "group": "H, which leaves", "length_ang": 1.543, "bond_order": 0.82, "charge": -0.23}, {"atoms": "Si2–Si1", "group": "SiH₃", "length_ang": 2.347, "bond_order": 0.97, "charge": 0.39, "angle_from_the_leaving_atom": 95}, {"atoms": "Si2–Si3", "group": "SiH₃", "length_ang": 2.341, "bond_order": 0.98, "charge": 0.4, "angle_from_the_leaving_atom": 96}, {"atoms": "Si2–Si4", "group": "SiH₃", "length_ang": 2.346, "bond_order": 0.98, "charge": 0.41, "angle_from_the_leaving_atom": 96}, {"atoms": "Si2–O7", "group": "O(O)", "length_ang": 2.228, "bond_order": 0.18, "charge": -0.55, "hydrogen_bonds_accepted": 2, "angle_from_the_leaving_atom": 177}]}, {"point": "intermediate 1", "what": "an adduct", "molecules": "Si₄H₁₁O₂⁻ + 2 H₂O", "free_energy_at_25_C_kJ_per_mol": {"ωB97M-V": 28.4, "PBE0-D3(BJ)": 34.8, "r²SCAN-D4": 26.7, "CCSD(T)": 35.9, "ωB97M-V in C-PCM": 19.0}, "energy_without_thermal_terms_by_ωB97M-V_kJ_per_mol": -38.9, "centre": "Si2", "centre's_charge": 0.27, "centre's_neighbours": [{"atoms": "Si2–H5", "group": "H, which leaves", "length_ang": 1.6, "bond_order": 0.69, "charge": -0.29}, {"atoms": "Si2–Si1", "group": "SiH₃", "length_ang": 2.343, "bond_order": 0.96, "charge": 0.35, "angle_from_the_leaving_atom": 86}, {"atoms": "Si2–Si3", "group": "SiH₃", "length_ang": 2.342, "bond_order": 0.96, "charge": 0.36, "angle_from_the_leaving_atom": 87}, {"atoms": "Si2–Si4", "group": "SiH₃", "length_ang": 2.355, "bond_order": 0.93, "charge": 0.35, "angle_from_the_leaving_atom": 86}, {"atoms": "Si2–O6", "group": "O(O)", "length_ang": 1.897, "bond_order": 0.36, "charge": -0.57, "hydrogen_bonds_accepted": 1, "angle_from_the_leaving_atom": 174}]}, {"point": "saddle 2", "what": "Between the two ends of its descents, H5–O6 forms, Si2–H5 breaks, O6–O7 breaks and H22 moves from O9 to O7.", "unstable_mode_per_cm": "694i", "that_mode_mostly_changes": ["H5–O6", "O6–O7"], "free_energy_at_25_C_kJ_per_mol": {"ωB97M-V": 98.5, "PBE0-D3(BJ)": 81.4, "r²SCAN-D4": 45.8, "LC-ωPBE-D3(BJ)": 127.2, "CCSD(T)": 83.5, "ωB97M-V in C-PCM": 88.8}, "energy_without_thermal_terms_by_ωB97M-V_kJ_per_mol": 44.2, "centre": "Si2", "centre's_charge": 0.4, "centre's_neighbours": [{"atoms": "Si2–H5", "group": "H, which leaves", "length_ang": 1.6, "bond_order": 0.57, "charge": -0.09}, {"atoms": "Si2–Si1", "group": "SiH₃", "length_ang": 2.415, "bond_order": 0.85, "charge": 0.27, "angle_from_the_leaving_atom": 86}, {"atoms": "Si2–Si3", "group": "SiH₃", "length_ang": 2.353, "bond_order": 0.94, "charge": 0.32, "angle_from_the_leaving_atom": 127}, {"atoms": "Si2–Si4", "group": "SiH₃", "length_ang": 2.348, "bond_order": 0.95, "charge": 0.34, "angle_from_the_leaving_atom": 122}, {"atoms": "Si2–O6", "group": "O(O)", "length_ang": 1.77, "bond_order": 0.49, "charge": -0.6, "hydrogen_bonds_accepted": 1, "angle_from_the_leaving_atom": 59}], "other_changing_bonds": [{"atoms": "H5–O6", "length_ang": 1.671, "bond_order": 0.24}, {"atoms": "O6–O7", "length_ang": 1.75, "bond_order": 0.66}]}, {"point": "the products' complex", "molecules": "Si₄H₉O⁻ + 3 H₂O", "free_energy_at_25_C_kJ_per_mol": {"ωB97M-V": -403.2, "PBE0-D3(BJ)": -401.1, "r²SCAN-D4": -404.3, "LC-ωPBE-D3(BJ)": -403.1, "CCSD(T)": -415.5, "ωB97M-V in C-PCM": -408.2}, "energy_without_thermal_terms_by_ωB97M-V_kJ_per_mol": -459.7, "centre": "Si2", "centre's_charge": 0.57, "centre's_neighbours": [{"atoms": "Si2–H5", "group": "H(O), which leaves", "length_ang": 3.901, "bond_order": 0, "charge": 0.4}, {"atoms": "Si2–Si1", "group": "SiH₃", "length_ang": 2.362, "bond_order": 0.93, "charge": 0.31}, {"atoms": "Si2–Si3", "group": "SiH₃", "length_ang": 2.361, "bond_order": 0.93, "charge": 0.31}, {"atoms": "Si2–Si4", "group": "SiH₃", "length_ang": 2.362, "bond_order": 0.93, "charge": 0.31}, {"atoms": "Si2–O7", "group": "O", "length_ang": 1.622, "bond_order": 0.89, "charge": -1.02, "hydrogen_bonds_accepted": 3}]}], "barrier": {"at_25_C_kJ_per_mol": {"ωB97M-V": 98.5, "PBE0-D3(BJ)": 81.4, "r²SCAN-D4": 45.8, "LC-ωPBE-D3(BJ)": 127.2, "CCSD(T)": 83.5, "ωB97M-V in C-PCM": 88.8}, "range_over_the_methods_kJ_per_mol": 81.4, "that_range_as_percent_of_ωB97M-V's_barrier": 83, "by_ωB97M-V_it_runs": "from the separate reactants to saddle 2", "its_parts_by_ωB97M-V_kJ_per_mol": {"energy_in_a_vacuum": -57.7, "the_continuum": 101.9, "zero_point_energy": 1.7, "thermal_enthalpy": -0.3, "minus_T_times_entropy": 52.9}, "the_same_rise_by_the_structures'_B3LYP-D4_kJ_per_mol": 89.2, "the_same_rise_in_repeats_kJ_per_mol": {"ωB97M-V/def2-QZVPPD": 98.5, "ωB97M-V by Psi4": 98.3}}, "rates": [{"celsius": 25, "barrier_by_ωB97M-V_kJ_per_mol": 98.5, "log10_of_the_rate_per_second_with_1_mol_per_L_of_etchant": {"ωB97M-V": -4.5, "PBE0-D3(BJ)": -1.5, "r²SCAN-D4": 4.8, "LC-ωPBE-D3(BJ)": -9.5, "CCSD(T)": -1.8, "ωB97M-V in C-PCM": -2.8}, "log10_of_the_dilute_rate_constant_from_the_separate_reactants_by_ωB97M-V_L_per_mol_s": -4.5}, {"celsius": 80, "barrier_by_ωB97M-V_kJ_per_mol": 108.1, "log10_of_the_rate_per_second_with_1_mol_per_L_of_etchant": {"ωB97M-V": -3.1, "PBE0-D3(BJ)": -0.6, "r²SCAN-D4": 4.7, "LC-ωPBE-D3(BJ)": -7.4, "CCSD(T)": -0.9, "ωB97M-V in C-PCM": -1.7}}], "net_reaction": {"about": "That bond's reaction with the neutral reagent, between separate molecules in the continuum with no explicit water, each at 1 mol/L but for water, which is pure. The path's own products may differ from these, as by taking up water. Against eight measured equilibria, ωB97M-V's net reactions are 28 kJ/mol (109%) too favourable for the four in which HF replaces a borate's OH, and 6 (47%) off on average for the rest.", "smiles": "OO + [SiH3][SiH]([SiH3])[SiH3] >> O + O[Si]([SiH3])([SiH3])[SiH3]", "free_energy_at_25_C_kJ_per_mol": {"ωB97M-V": -391.8, "PBE0-D3(BJ)": -385.7, "r²SCAN-D4": -387.7, "LC-ωPBE-D3(BJ)": -392.3, "CCSD(T)": -401.8, "ωB97M-V in C-PCM": -389.2}, "energy_without_thermal_terms_by_ωB97M-V_kJ_per_mol": -408.0}, "starts_in_the_search": 8505, "series": ["Si–H, with H or SiH₃ on the centre, in which what changes is the number of SiH₃ groups on the centre", "Si–H, with OH or SiH₃ on the centre, in which what changes is the number of SiH₃ groups on the centre", "Si–H, with F or SiH₃ on the centre, in which what changes is the number of SiH₃ groups on the centre", "Si–H, with SiH₃ or GeH₃ on the centre, in which what changes is the number of GeH₃ groups on the centre", "M–H with three M′H₃ groups, in which what changes is the elements M and M′", "Si–H, with SiH₃ or OSiH₃ on the centre, in which what changes is the number of OSiH₃ groups on the centre", "Si(SiH₃)₃–H with each etchant"], "structures_ang": {"the separate cluster": ["Si -0.854 -2.035 -0.219", "Si -0.554 0.232 0.304", "Si -0.176 1.452 -1.663", "Si 1.281 0.477 1.745", "H 0.366 -2.557 -0.890", "H -1.093 -2.835 1.012", "H -2.010 -2.222 -1.136", "H -1.780 0.748 0.977", "H 1.048 0.942 -2.337", "H 0.017 2.896 -1.365", "H -1.322 1.314 -2.602", "H 1.491 1.907 2.096", "H 1.077 -0.292 3.001", "H 2.510 -0.028 1.078"], "the reactants' complex": ["Si -1.490 -0.161 -1.947", "Si -0.097 1.458 -0.978", "Si -0.812 2.031 1.175", "Si 2.136 0.769 -0.969", "H -0.211 2.661 -1.863", "O 1.214 -0.899 2.026", "O 0.284 -0.807 0.897", "O -1.877 -1.728 2.041", "O 0.812 -2.960 -0.464", "H -1.912 -1.202 -0.979", "H -0.808 -0.832 -3.087", "H -2.720 0.488 -2.481", "H 0.281 1.910 2.172", "H -1.972 1.216 1.616", "H -1.262 3.455 1.207", "H 2.721 0.802 0.400", "H 2.311 -0.597 -1.527", "H 2.976 1.682 -1.797", "H 1.848 -0.186 1.835", "H -2.432 -0.959 2.234", "H -1.057 -1.342 1.588", "H 0.623 -2.103 0.051", "H 1.441 -2.698 -1.150"], "saddle 1": ["Si 0.078 -1.924 -1.359", "Si -0.531 -0.885 0.655", "Si -2.480 0.411 0.643", "Si 1.053 -0.563 2.356", "H -1.178 -2.149 1.258", "O 0.605 1.993 0.610", "O 0.405 0.887 -0.317", "O 2.922 0.451 -1.083", "O -0.755 1.976 -2.452", "H -1.019 -2.840 -1.788", "H 1.290 -2.772 -1.167", "H 0.355 -1.012 -2.500", "H -3.372 0.097 1.796", "H -3.273 0.161 -0.594", "H -2.225 1.881 0.693", "H 2.369 -0.057 1.880", "H 0.572 0.366 3.418", "H 1.317 -1.863 3.040", "H -0.299 2.332 0.743", "H 3.364 0.107 -0.294", "H 1.978 0.603 -0.790", "H -0.318 1.549 -1.659", "H -0.857 1.253 -3.088"], "intermediate 1": ["Si 0.093 0.211 2.156", "Si -0.720 0.912 0.074", "Si -3.001 0.630 -0.374", "Si 0.582 2.267 -1.344", "H -1.120 2.268 0.821", "O -0.128 -0.587 -0.928", "O -0.738 -1.835 -0.466", "O 1.531 -3.226 0.387", "O 2.542 -0.951 -0.768", "H 0.724 -1.137 2.272", "H 1.121 1.185 2.636", "H -1.002 0.248 3.172", "H -3.775 0.526 0.900", "H -3.531 1.842 -1.069", "H -3.409 -0.537 -1.210", "H 1.590 3.007 -0.527", "H 1.335 1.644 -2.473", "H -0.298 3.309 -1.954", "H 0.036 -2.340 -0.112", "H 1.601 -3.127 1.349", "H 2.084 -2.495 0.020", "H 1.574 -0.763 -0.905", "H 2.912 -1.052 -1.657"], "saddle 2": ["Si 1.475 -2.586 -1.041", "Si 0.160 -0.903 0.088", "Si -0.052 0.551 -1.750", "Si -1.790 -2.187 0.340", "H 1.312 -0.903 1.198", "O 0.100 0.219 1.455", "O -1.257 1.321 1.539", "O 1.989 2.301 1.213", "O -0.410 3.724 0.698", "H 0.874 -3.148 -2.291", "H 2.820 -2.063 -1.433", "H 1.746 -3.758 -0.152", "H -0.480 -0.220 -2.953", "H -1.030 1.660 -1.564", "H 1.255 1.183 -2.088", "H -2.962 -1.436 0.872", "H -2.190 -2.765 -0.975", "H -1.558 -3.335 1.265", "H -1.370 1.274 2.502", "H 1.435 1.500 1.340", "H 1.318 2.974 0.975", "H -0.764 2.844 1.011", "H -0.621 3.751 -0.247"], "the products' complex": ["Si -1.696 0.953 -1.757", "Si 0.124 0.115 -0.507", "Si 1.163 -1.495 -1.887", "Si 1.660 1.900 -0.339", "H -3.090 0.577 1.656", "O -2.890 -0.365 1.561", "O -0.319 -0.476 0.937", "O 0.283 -3.004 1.450", "O 0.741 0.655 3.085", "H -2.411 2.046 -1.038", "H -1.227 1.511 -3.058", "H -2.702 -0.103 -2.064", "H 1.554 -0.890 -3.193", "H 0.265 -2.647 -2.183", "H 2.401 -2.048 -1.267", "H 2.932 1.490 0.322", "H 2.011 2.420 -1.692", "H 1.105 3.042 0.444", "H -1.915 -0.396 1.330", "H 1.246 -3.027 1.548", "H 0.070 -2.043 1.261", "H 0.366 1.546 3.122", "H 0.328 0.239 2.271"]}, "run_times": ["search by a learned potential (OrbMol-v2) plus a model of solvation, 4 runs (9 to 23 atoms): 21 to 1,147 s each on 16 vCPUs (AMD EPYC).", "convergence of saddles, with the descents to their ends, by B3LYP-D4 in C-PCM water, in PySCF, 3 runs (23 atoms): 427 to 1,903 s each on 8 vCPUs (AMD EPYC, Intel Xeon).", "relaxation of the lowest candidates by B3LYP-D4 in C-PCM water, in PySCF, 3 runs (23 atoms): 282 to 391 s each on 8 vCPUs (AMD EPYC, Intel Xeon).", "vibrations by B3LYP-D4 in C-PCM water, in PySCF, 7 runs (14 to 23 atoms): 98 to 666 s each on 16 vCPUs (AMD EPYC, Intel Xeon).", "def2-TZVPD single points in PySCF, in four functionals in SMD water, and in ωB97M-V also in C-PCM and a vacuum, 12 runs (3 to 23 atoms): 18 to 888 s each on 4 vCPUs (AMD EPYC, Intel Xeon).", "relaxation of the lowest candidates by B3LYP-D4 in C-PCM water, in PySCF, 5 runs (3 to 15 atoms): 17 to 92 s each on 4 vCPUs (AMD EPYC).", "vibrations by B3LYP-D4 in C-PCM water, in PySCF, 3 runs (3 to 9 atoms): 7 to 74 s each on 4 vCPUs (AMD EPYC).", "search by a learned potential (OrbMol-v2) plus a model of solvation, 2 runs (3 to 4 atoms): 10 to 60 s each on 4 vCPUs (AMD EPYC).", "ωB97M-V/def2-QZVPPD single point in SMD water, in PySCF, 5 runs (23 atoms): 269 to 306 s each on 8 vCPUs (AMD EPYC, Intel Xeon).", "ωB97M-V/def2-QZVPPD single point in SMD water, in PySCF, 2 runs (9 to 14 atoms): 37 to 94 s each on 4 vCPUs (AMD EPYC)."]}